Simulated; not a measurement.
{"material": "amorphous Ga₀.₆Hf₀.₄O₁.₇ on 4H-SiC", "family": "amorphous insulators on GaN and silicon carbide", "design": {"channel": "4H-SiC", "host": "Ga", "guest": "Hf", "share": 0.4, "nitrogen": 0}, "what": "one periodic stack of amorphous Ga₀.₆Hf₀.₄O₁.₇ and 4H-SiC(0001), with two interfaces", "formula": "Ga24Hf16C120H24O80Si120", "method": "Quenched from the melt with the learned potential PET-MAD, and partly relaxed in r²SCAN with the channel's inner planes held. The barriers use this stack's line-up, HSE06 edges for the channel, and dielectric-dependent PBE0 edges for the vibrating glass. The channel is two mirrored halves, whose backs are capped with hydrogen and face each other across a gap.", "check_against_measurements": {"summary": "Barriers for holes were compared with 18 photoemission values from three groups, mostly of simple oxides on GaN. A change of insulator within one group's values was 0.63 eV off, against 1.03 eV for predicting no change, but among the metal oxides alone it was hardly better than predicting no change. Barriers for electrons failed the same check (1.6 eV off, no better than no change), and oxynitrides, the interface's own dipole and the other properties are unchecked.", "properties": {"barrier for holes": {"bar": "missed, with an error in a change of 0.63 eV, where 0.5 was allowed and predicting no change gives 1.03", "least_change_taken_as_resolved": "0.65 eV"}}, "failed": {"barrier for electrons": "an error in a change of 1.63 eV, against a bar of 0.50 and 1.60 for predicting no change"}}, "known_limit": "Against 12 measured cases on GaN and SiC, ten of this method's conduction edges were within about 0.8 eV, as often high as low. MgO's was about 3 eV too low, and that of an oxide of Al and Ti 1.5 eV too high. So a change in the barrier for electrons between insulators was no better than predicting none.", "caveats": ["By our own rule, a cell is partly crystallised if its cations' strongest Bragg peak is over half a perfect crystal's. Glassy ones have 0.15 to 0.4 of it, and some lie between.", "The hybrid's gaps of these glasses can miss those of real films by about 2 eV either way. Silica's is 9.9 eV against a measured 8.9 (Afanas'ev and Stesmans, 2000), and MgO's barriers on GaN are 2.3 eV for holes and 0.1 for electrons, against a measured 1.2 and 2.8 (Supardan and colleagues, 2019)."], "quench_ps": 14.1, "partly_crystallised": false, "strongest_bragg_peak_of_the_cations": 0.362, "barriers_ev": {"electrons": 0.185, "holes": 2.008}, "r2scan_gap_at_one_k_point_ev": 2.565, "largest_force_left_ev_angstrom": 0.037, "structure_from_learned_potential": {"lattice_angstrom": [[9.228, 5.328, 0.0], [-9.228, 5.328, 0.0], [0.0, 0.0, 45.643]], "sites_fractional": [["Si", 0.0008, 0.4994, 0.6013], ["Si", 0.1693, 0.8372, 0.6011], ["Si", 0.0059, 0.0062, 0.6023], ["Si", 0.1706, 0.3359, 0.6004], ["Si", 0.3392, 0.6748, 0.5979], ["Si", 0.3352, 0.1694, 0.6004], ["Si", 0.5014, 0.5059, 0.6006], ["Si", 0.6738, 0.8373, 0.6016], ["Si", 0.5033, 0.003, 0.6004], ["Si", 0.6703, 0.337, 0.6008], ["Si", 0.8353, 0.6666, 0.6002], ["Si", 0.8363, 0.1669, 0.6018], ["C", 0.1672, 0.6687, 0.587], ["C", 0.336, 0.0027, 0.5866], ["C", 0.1694, 0.1698, 0.5865], ["C", 0.3351, 0.5036, 0.5863], ["C", 0.508, 0.8391, 0.5862], ["C", 0.5031, 0.3379, 0.5876], ["C", 0.6689, 0.6695, 0.5867], ["C", 0.8377, 0.0029, 0.5877], ["C", 0.6707, 0.1697, 0.5874], ["C", 0.8362, 0.5012, 0.5865], ["C", 0.0024, 0.8369, 0.5879], ["C", 0.002, 0.3333, 0.5874], ["Si", 0.1661, 0.6669, 0.5454], ["Si", 0.3335, 0.0003, 0.5454], ["Si", 0.1666, 0.1668, 0.5454], ["Si", 0.3335, 0.5002, 0.545], ["Si", 0.502, 0.8346, 0.5451], ["Si", 0.5007, 0.3343, 0.5457], ["Si", 0.6668, 0.6672, 0.5454], ["Si", 0.8341, 0.0005, 0.5458], ["Si", 0.6675, 0.1672, 0.5457], ["Si", 0.8338, 0.5, 0.5454], ["Si", 0.0005, 0.8343, 0.5459], ["Si", 1.0, 0.3329, 0.5457], ["C", 0.1667, 0.5, 0.5316], ["C", 0.3333, 0.8333, 0.5316], ["C", 0.1667, 1.0, 0.5316], ["C", 0.3333, 0.3333, 0.5316], ["C", 0.5, 0.6667, 0.5316], ["C", 0.5, 0.1667, 0.5316], ["C", 0.6667, 0.5, 0.5316], ["C", 0.8333, 0.8333, 0.5316], ["C", 0.6667, 1.0, 0.5316], ["C", 0.8333, 0.3333, 0.5316], ["C", 0.0, 0.6667, 0.5316], ["C", 0.0, 0.1667, 0.5316], ["Si", 0.1667, 0.5, 0.4901], ["Si", 0.3333, 0.8333, 0.4901], ["Si", 0.1667, 1.0, 0.4901], ["Si", 0.3333, 0.3333, 0.4901], ["Si", 0.5, 0.6667, 0.4901], ["Si", 0.5, 0.1667, 0.4901], ["Si", 0.6667, 0.5, 0.4901], ["Si", 0.8333, 0.8333, 0.4901], ["Si", 0.6667, 1.0, 0.4901], ["Si", 0.8333, 0.3333, 0.4901], ["Si", 0.0, 0.6667, 0.4901], ["Si", 0.0, 0.1667, 0.4901], ["C", 0.1667, 0.6667, 0.4763], ["C", 0.3333, 0.0, 0.4763], ["C", 0.1667, 0.1667, 0.4763], ["C", 0.3333, 0.5, 0.4763], ["C", 0.5, 0.8333, 0.4763], ["C", 0.5, 0.3333, 0.4763], ["C", 0.6667, 0.6667, 0.4763], ["C", 0.8333, 0.0, 0.4763], ["C", 0.6667, 0.1667, 0.4763], ["C", 0.8333, 0.5, 0.4763], ["C", 0.0, 0.8333, 0.4763], ["C", 0.0, 0.3333, 0.4763], ["Si", 0.1667, 0.6667, 0.4349], ["Si", 0.3333, 0.0, 0.4349], ["Si", 0.1667, 0.1667, 0.4349], ["Si", 0.3333, 0.5, 0.4349], ["Si", 0.5, 0.8333, 0.4349], ["Si", 0.5, 0.3333, 0.4349], ["Si", 0.6667, 0.6667, 0.4349], ["Si", 0.8333, 0.0, 0.4349], ["Si", 0.6667, 0.1667, 0.4349], ["Si", 0.8333, 0.5, 0.4349], ["Si", 0.0, 0.8333, 0.4349], ["Si", 0.0, 0.3333, 0.4349], ["C", 1.0, 0.5, 0.4212], ["C", 0.1667, 0.8333, 0.4212], ["C", 0.0, 0.0, 0.4212], ["C", 0.1667, 0.3333, 0.4212], ["C", 0.3333, 0.6667, 0.4212], ["C", 0.3333, 0.1667, 0.4212], ["C", 0.5, 0.5, 0.4212], ["C", 0.6667, 0.8333, 0.4212], ["C", 0.5, 1.0, 0.4212], ["C", 0.6667, 0.3333, 0.4212], ["C", 0.8333, 0.6667, 0.4212], ["C", 0.8333, 0.1667, 0.4212], ["Si", 1.0, 0.5, 0.3797], ["Si", 0.1667, 0.8333, 0.3797], ["Si", 0.0, 0.0, 0.3797], ["Si", 0.1667, 0.3333, 0.3797], ["Si", 0.3333, 0.6667, 0.3797], ["Si", 0.3333, 0.1667, 0.3797], ["Si", 0.5, 0.5, 0.3797], ["Si", 0.6667, 0.8333, 0.3797], ["Si", 0.5, 1.0, 0.3797], ["Si", 0.6667, 0.3333, 0.3797], ["Si", 0.8333, 0.6667, 0.3797], ["Si", 0.8333, 0.1667, 0.3797], ["C", 0.1667, 0.6667, 0.3659], ["C", 0.3333, 0.0, 0.3659], ["C", 0.1667, 0.1667, 0.3659], ["C", 0.3333, 0.5, 0.3659], ["C", 0.5, 0.8333, 0.3659], ["C", 0.5, 0.3333, 0.3659], ["C", 0.6667, 0.6667, 0.3659], ["C", 0.8333, 0.0, 0.3659], ["C", 0.6667, 0.1667, 0.3659], ["C", 0.8333, 0.5, 0.3659], ["C", 0.0, 0.8333, 0.3659], ["C", 0.0, 0.3333, 0.3659], ["H", 0.1667, 0.6667, 0.3425], ["H", 0.3333, 0.0, 0.3425], ["H", 0.1667, 0.1667, 0.3425], ["H", 0.3333, 0.5, 0.3425], ["H", 0.5, 0.8333, 0.3425], ["H", 0.5, 0.3333, 0.3425], ["H", 0.6667, 0.6667, 0.3425], ["H", 0.8333, 0.0, 0.3425], ["H", 0.6667, 0.1667, 0.3425], ["H", 0.8333, 0.5, 0.3425], ["H", 0.0, 0.8333, 0.3425], ["H", 0.0, 0.3333, 0.3425], ["Si", 0.9961, 0.5002, 0.9989], ["Si", 0.1682, 0.8347, 0.9987], ["Si", 0.0008, 0.0026, 0.0005], ["Si", 0.164, 0.334, 0.0], ["Si", 0.3286, 0.6665, 0.0008], ["Si", 0.3322, 0.1701, 0.9999], ["Si", 0.4987, 0.5076, 0.0017], ["Si", 0.6675, 0.8363, 0.0], ["Si", 0.4985, 0.0019, 0.0005], ["Si", 0.6649, 0.3383, 0.9997], ["Si", 0.8303, 0.6678, 0.9999], ["Si", 0.8298, 0.17, 0.9993], ["C", 0.1629, 0.667, 0.0134], ["C", 0.3327, 0.0025, 0.0134], ["C", 0.1655, 0.1681, 0.0142], ["C", 0.3299, 0.5013, 0.0142], ["C", 0.4993, 0.8344, 0.0135], ["C", 0.499, 0.3378, 0.0134], ["C", 0.6672, 0.6715, 0.0145], ["C", 0.833, 0.0038, 0.013], ["C", 0.6644, 0.1701, 0.0133], ["C", 0.8314, 0.5022, 0.0136], ["C", 0.9999, 0.8344, 0.0127], ["C", 0.997, 0.3342, 0.0132], ["Si", 0.1656, 0.6665, 0.0549], ["Si", 0.333, 0.0002, 0.0549], ["Si", 0.1664, 0.1667, 0.0553], ["Si", 0.3325, 0.5, 0.0554], ["Si", 0.5, 0.8334, 0.0551], ["Si", 0.5, 0.334, 0.0551], ["Si", 0.667, 0.6678, 0.0555], ["Si", 0.8334, 0.001, 0.055], ["Si", 0.6665, 0.1676, 0.055], ["Si", 0.8331, 0.5004, 0.055], ["Si", 0.0003, 0.8333, 0.0547], ["Si", 0.9993, 0.3334, 0.0548], ["C", 0.1667, 0.5, 0.0688], ["C", 0.3333, 0.8333, 0.0688], ["C", 0.1667, 1.0, 0.0688], ["C", 0.3333, 0.3333, 0.0688], ["C", 0.5, 0.6667, 0.0688], ["C", 0.5, 0.1667, 0.0688], ["C", 0.6667, 0.5, 0.0688], ["C", 0.8333, 0.8333, 0.0688], ["C", 0.6667, 1.0, 0.0688], ["C", 0.8333, 0.3333, 0.0688], ["C", 0.0, 0.6667, 0.0688], ["C", 0.0, 0.1667, 0.0688], ["Si", 0.1667, 0.5, 0.1103], ["Si", 0.3333, 0.8333, 0.1103], ["Si", 0.1667, 1.0, 0.1103], ["Si", 0.3333, 0.3333, 0.1103], ["Si", 0.5, 0.6667, 0.1103], ["Si", 0.5, 0.1667, 0.1103], ["Si", 0.6667, 0.5, 0.1103], ["Si", 0.8333, 0.8333, 0.1103], ["Si", 0.6667, 1.0, 0.1103], ["Si", 0.8333, 0.3333, 0.1103], ["Si", 0.0, 0.6667, 0.1103], ["Si", 0.0, 0.1667, 0.1103], ["C", 0.1667, 0.6667, 0.1241], ["C", 0.3333, 0.0, 0.1241], ["C", 0.1667, 0.1667, 0.1241], ["C", 0.3333, 0.5, 0.1241], ["C", 0.5, 0.8333, 0.1241], ["C", 0.5, 0.3333, 0.1241], ["C", 0.6667, 0.6667, 0.1241], ["C", 0.8333, 0.0, 0.1241], ["C", 0.6667, 0.1667, 0.1241], ["C", 0.8333, 0.5, 0.1241], ["C", 0.0, 0.8333, 0.1241], ["C", 0.0, 0.3333, 0.1241], ["Si", 0.1667, 0.6667, 0.1655], ["Si", 0.3333, 0.0, 0.1655], ["Si", 0.1667, 0.1667, 0.1655], ["Si", 0.3333, 0.5, 0.1655], ["Si", 0.5, 0.8333, 0.1655], ["Si", 0.5, 0.3333, 0.1655], ["Si", 0.6667, 0.6667, 0.1655], ["Si", 0.8333, 0.0, 0.1655], ["Si", 0.6667, 0.1667, 0.1655], ["Si", 0.8333, 0.5, 0.1655], ["Si", 0.0, 0.8333, 0.1655], ["Si", 0.0, 0.3333, 0.1655], ["C", 1.0, 0.5, 0.1792], ["C", 0.1667, 0.8333, 0.1792], ["C", 0.0, 0.0, 0.1792], ["C", 0.1667, 0.3333, 0.1792], ["C", 0.3333, 0.6667, 0.1792], ["C", 0.3333, 0.1667, 0.1792], ["C", 0.5, 0.5, 0.1792], ["C", 0.6667, 0.8333, 0.1792], ["C", 0.5, 1.0, 0.1792], ["C", 0.6667, 0.3333, 0.1792], ["C", 0.8333, 0.6667, 0.1792], ["C", 0.8333, 0.1667, 0.1792], ["Si", 1.0, 0.5, 0.2207], ["Si", 0.1667, 0.8333, 0.2207], ["Si", 0.0, 0.0, 0.2207], ["Si", 0.1667, 0.3333, 0.2207], ["Si", 0.3333, 0.6667, 0.2207], ["Si", 0.3333, 0.1667, 0.2207], ["Si", 0.5, 0.5, 0.2207], ["Si", 0.6667, 0.8333, 0.2207], ["Si", 0.5, 1.0, 0.2207], ["Si", 0.6667, 0.3333, 0.2207], ["Si", 0.8333, 0.6667, 0.2207], ["Si", 0.8333, 0.1667, 0.2207], ["C", 0.1667, 0.6667, 0.2345], ["C", 0.3333, 0.0, 0.2345], ["C", 0.1667, 0.1667, 0.2345], ["C", 0.3333, 0.5, 0.2345], ["C", 0.5, 0.8333, 0.2345], ["C", 0.5, 0.3333, 0.2345], ["C", 0.6667, 0.6667, 0.2345], ["C", 0.8333, 0.0, 0.2345], ["C", 0.6667, 0.1667, 0.2345], ["C", 0.8333, 0.5, 0.2345], ["C", 0.0, 0.8333, 0.2345], ["C", 0.0, 0.3333, 0.2345], ["H", 0.1667, 0.6667, 0.2579], ["H", 0.3333, 0.0, 0.2579], ["H", 0.1667, 0.1667, 0.2579], ["H", 0.3333, 0.5, 0.2579], ["H", 0.5, 0.8333, 0.2579], ["H", 0.5, 0.3333, 0.2579], ["H", 0.6667, 0.6667, 0.2579], ["H", 0.8333, 0.0, 0.2579], ["H", 0.6667, 0.1667, 0.2579], ["H", 0.8333, 0.5, 0.2579], ["H", 0.0, 0.8333, 0.2579], ["H", 0.0, 0.3333, 0.2579], ["O", 0.6109, 0.6276, 0.8046], ["O", 0.6667, 0.9504, 0.6951], ["O", 0.2409, 0.9481, 0.7526], ["Hf", 0.5128, 0.7642, 0.7222], ["Ga", 0.2932, 0.0291, 0.826], ["Hf", 0.8468, 0.3514, 0.9326], ["O", 0.0103, 0.7145, 0.7122], ["O", 0.837, 0.1567, 0.7394], ["Ga", 0.509, 0.9126, 0.7886], ["O", 0.9941, 0.4855, 0.6368], ["O", 0.8454, 0.9102, 0.8463], ["O", 0.9977, 0.191, 0.8534], ["Ga", 0.9961, 0.8783, 0.7102], ["Ga", 0.8079, 0.0484, 0.8329], ["O", 0.8854, 0.654, 0.8506], ["O", 0.3208, 0.6668, 0.9649], ["O", 0.1733, 0.0087, 0.6946], ["Hf", 0.1389, 0.271, 0.8196], ["O", 0.1457, 0.9808, 0.8545], ["O", 0.3279, 0.1763, 0.9641], ["O", 0.0034, 0.0038, 0.7424], ["O", 0.973, 0.3103, 0.9102], ["O", 0.4965, 0.5241, 0.6369], ["O", 0.6788, 0.8459, 0.9633], ["Ga", 0.8671, 0.3326, 0.6599], ["O", 0.6927, 0.7735, 0.7428], ["O", 0.4758, 0.2945, 0.9088], ["Ga", 0.7617, 0.5869, 0.8799], ["Ga", 0.6452, 0.0925, 0.716], ["Ga", 0.354, 0.0699, 0.7194], ["O", 0.6815, 0.3388, 0.6367], ["O", 0.0164, 0.0274, 0.6381], ["O", 0.5518, 0.1761, 0.7374], ["Hf", 0.6636, 0.9968, 0.9344], ["O", 0.1628, 0.3266, 0.9644], ["O", 0.807, 0.1666, 0.9628], ["Ga", 0.4263, 0.6355, 0.9378], ["Hf", 0.1929, 0.1658, 0.6672], ["Ga", 0.5873, 0.3015, 0.672], ["O", 0.561, 0.3183, 0.8042], ["O", 0.5792, 0.489, 0.8625], ["O", 0.0066, 0.0063, 0.9638], ["Ga", 0.497, 0.1444, 0.8924], ["Hf", 0.4907, 0.4429, 0.8209], ["Ga", 0.174, 0.1793, 0.9472], ["O", 0.0039, 0.834, 0.9101], ["O", 0.0927, 0.3829, 0.7451], ["O", 0.7087, 0.2387, 0.6862], ["O", 0.9781, 0.4839, 0.9636], ["O", 0.6997, 0.6613, 0.912], ["O", 0.0898, 0.4171, 0.8023], ["O", 0.5046, 0.6421, 0.6868], ["O", 0.3076, 0.6986, 0.7357], ["Hf", 0.4531, 0.4085, 0.7201], ["Hf", 0.6902, 0.6602, 0.6645], ["O", 0.5854, 0.9405, 0.7503], ["O", 0.9932, 0.1382, 0.6857], ["Ga", 0.9375, 0.3031, 0.776], ["O", 0.693, 0.8397, 0.6381], ["O", 0.8401, 0.8359, 0.686], ["O", 0.3272, 0.983, 0.908], ["O", 0.3237, 0.4227, 0.7962], ["Hf", 0.8588, 0.8322, 0.9343], ["Hf", 0.6059, 0.4669, 0.9352], ["O", 0.3032, 0.3467, 0.8506], ["Ga", 0.1919, 0.7866, 0.7767], ["Hf", 0.3364, 0.8516, 0.6612], ["Hf", 0.319, 0.5265, 0.6623], ["Ga", 0.6341, 0.3135, 0.7662], ["O", 0.3292, 0.1726, 0.6358], ["O", 0.8302, 0.9948, 0.913], ["O", 0.0769, 0.6019, 0.763], ["O", 0.6317, 0.4821, 0.6892], ["O", 0.352, 0.6917, 0.6338], ["Hf", 0.8087, 0.9701, 0.7636], ["Hf", 0.9552, 0.8307, 0.8284], ["O", 0.4679, 0.8178, 0.9212], ["O", 0.2465, 0.6515, 0.6824], ["O", 0.8369, 0.1622, 0.6388], ["O", 0.5007, 0.9957, 0.9642], ["O", 0.2734, 0.3642, 0.6918], ["Ga", 0.9827, 0.164, 0.8927], ["O", 0.4243, 0.5528, 0.7433], ["O", 0.1807, 0.8363, 0.9631], ["O", 0.8759, 0.8166, 0.7862], ["O", 0.4182, 0.9583, 0.6991], ["O", 0.338, 0.7414, 0.792], ["O", 0.6523, 0.155, 0.9129], ["O", 0.3256, 0.2279, 0.7428], ["O", 0.4131, 0.2256, 0.69], ["Ga", 0.1609, 0.9816, 0.8937], ["O", 0.5064, 0.5311, 0.9658], ["O", 0.2028, 0.1241, 0.8032], ["O", 0.8219, 0.654, 0.6355], ["O", 0.1802, 0.842, 0.637], ["O", 0.8148, 0.6674, 0.964], ["Ga", 0.3355, 0.8742, 0.9403], ["O", 0.4964, 0.9929, 0.636], ["Hf", 0.2592, 0.5439, 0.7713], ["Ga", 0.7083, 0.6545, 0.7707], ["Ga", 0.6129, 0.1918, 0.8241], ["O", 0.4087, 0.4899, 0.9156], ["O", 0.948, 0.1384, 0.7939], ["Ga", 0.9974, 0.2576, 0.7141], ["O", 0.1487, 0.8481, 0.8101], ["O", 0.1879, 0.3451, 0.6368], ["O", 0.6667, 0.3514, 0.9632], ["O", 0.684, 0.9396, 0.8008], ["O", 0.7764, 0.4689, 0.9098], ["O", 0.7144, 0.1391, 0.847], ["O", 0.1473, 0.1493, 0.9072], ["Ga", 0.8198, 0.9944, 0.6662], ["Ga", 0.1768, 0.0767, 0.7637], ["O", 0.4554, 0.0364, 0.8042], ["Hf", 0.0994, 0.5984, 0.7176], ["Ga", 0.4044, 0.3852, 0.884], ["O", 0.9879, 0.4053, 0.6941], ["O", 0.4561, 0.1536, 0.8536], ["O", 0.7659, 0.2859, 0.7873], ["O", 0.6403, 0.4779, 0.7512]]}, "structure_after_r2scan": {"lattice_angstrom": [[9.228, 5.328, 0.0], [-9.228, 5.328, 0.0], [0.0, 0.0, 45.643]], "sites_fractional": [["Si", 0.9983, 0.4956, 0.6012], ["Si", 0.1677, 0.8336, 0.6008], ["Si", 0.004, 0.0024, 0.602], ["Si", 0.1685, 0.3323, 0.6003], ["Si", 0.3374, 0.6707, 0.5977], ["Si", 0.3338, 0.1666, 0.6001], ["Si", 0.4996, 0.5024, 0.6], ["Si", 0.6724, 0.8337, 0.6012], ["Si", 0.5012, 0.9994, 0.6003], ["Si", 0.6685, 0.3337, 0.6002], ["Si", 0.8333, 0.6627, 0.5999], ["Si", 0.8346, 0.1634, 0.6016], ["C", 0.1657, 0.6654, 0.587], ["C", 0.3345, 0.0001, 0.5866], ["C", 0.1679, 0.1666, 0.5865], ["C", 0.3332, 0.5003, 0.5862], ["C", 0.5063, 0.8358, 0.5862], ["C", 0.5015, 0.3348, 0.5874], ["C", 0.6676, 0.6665, 0.5865], ["C", 0.8363, 0.9999, 0.5875], ["C", 0.6688, 0.1664, 0.5874], ["C", 0.8347, 0.4983, 0.5862], ["C", 0.0007, 0.8335, 0.5879], ["C", 0.0005, 0.3304, 0.5873], ["Si", 0.1656, 0.6661, 0.5455], ["Si", 0.3333, 0.9999, 0.5454], ["Si", 0.1663, 0.1663, 0.5454], ["Si", 0.333, 0.4997, 0.545], ["Si", 0.5019, 0.8342, 0.5451], ["Si", 0.5004, 0.3338, 0.5455], ["Si", 0.6666, 0.6667, 0.5453], ["Si", 0.8339, 0.0001, 0.5458], ["Si", 0.6672, 0.1665, 0.5456], ["Si", 0.8336, 0.4995, 0.5453], ["Si", 0.0002, 0.8337, 0.5459], ["Si", 0.9998, 0.3324, 0.5457], ["C", 0.1667, 0.5, 0.5316], ["C", 0.3333, 0.8333, 0.5316], ["C", 0.1667, 1.0, 0.5316], ["C", 0.3333, 0.3333, 0.5316], ["C", 0.5, 0.6667, 0.5316], ["C", 0.5, 0.1667, 0.5316], ["C", 0.6667, 0.5, 0.5316], ["C", 0.8333, 0.8333, 0.5316], ["C", 0.6667, 1.0, 0.5316], ["C", 0.8333, 0.3333, 0.5316], ["C", 0.0, 0.6667, 0.5316], ["C", 0.0, 0.1667, 0.5316], ["Si", 0.1667, 0.5, 0.4901], ["Si", 0.3333, 0.8333, 0.4901], ["Si", 0.1667, 1.0, 0.4901], ["Si", 0.3333, 0.3333, 0.4901], ["Si", 0.5, 0.6667, 0.4901], ["Si", 0.5, 0.1667, 0.4901], ["Si", 0.6667, 0.5, 0.4901], ["Si", 0.8333, 0.8333, 0.4901], ["Si", 0.6667, 1.0, 0.4901], ["Si", 0.8333, 0.3333, 0.4901], ["Si", 0.0, 0.6667, 0.4901], ["Si", 0.0, 0.1667, 0.4901], ["C", 0.1667, 0.6667, 0.4763], ["C", 0.3333, 0.0, 0.4763], ["C", 0.1667, 0.1667, 0.4763], ["C", 0.3333, 0.5, 0.4763], ["C", 0.5, 0.8333, 0.4763], ["C", 0.5, 0.3333, 0.4763], ["C", 0.6667, 0.6667, 0.4763], ["C", 0.8333, 0.0, 0.4763], ["C", 0.6667, 0.1667, 0.4763], ["C", 0.8333, 0.5, 0.4763], ["C", 0.0, 0.8333, 0.4763], ["C", 0.0, 0.3333, 0.4763], ["Si", 0.1667, 0.6667, 0.4349], ["Si", 0.3333, 0.0, 0.4349], ["Si", 0.1667, 0.1667, 0.4349], ["Si", 0.3333, 0.5, 0.4349], ["Si", 0.5, 0.8333, 0.4349], ["Si", 0.5, 0.3333, 0.4349], ["Si", 0.6667, 0.6667, 0.4349], ["Si", 0.8333, 0.0, 0.4349], ["Si", 0.6667, 0.1667, 0.4349], ["Si", 0.8333, 0.5, 0.4349], ["Si", 0.0, 0.8333, 0.4349], ["Si", 0.0, 0.3333, 0.4349], ["C", 1.0, 0.5, 0.4212], ["C", 0.1667, 0.8333, 0.4212], ["C", 0.0, 0.0, 0.4212], ["C", 0.1667, 0.3333, 0.4212], ["C", 0.3333, 0.6667, 0.4212], ["C", 0.3333, 0.1667, 0.4212], ["C", 0.5, 0.5, 0.4212], ["C", 0.6667, 0.8333, 0.4212], ["C", 0.5, 1.0, 0.4212], ["C", 0.6667, 0.3333, 0.4212], ["C", 0.8333, 0.6667, 0.4212], ["C", 0.8333, 0.1667, 0.4212], ["Si", 1.0, 0.5, 0.3797], ["Si", 0.1667, 0.8333, 0.3797], ["Si", 0.0, 0.0, 0.3797], ["Si", 0.1667, 0.3333, 0.3797], ["Si", 0.3333, 0.6667, 0.3797], ["Si", 0.3333, 0.1667, 0.3797], ["Si", 0.5, 0.5, 0.3797], ["Si", 0.6667, 0.8333, 0.3797], ["Si", 0.5, 1.0, 0.3797], ["Si", 0.6667, 0.3333, 0.3797], ["Si", 0.8333, 0.6667, 0.3797], ["Si", 0.8333, 0.1667, 0.3797], ["C", 0.1667, 0.6667, 0.3659], ["C", 0.3333, 0.0, 0.3659], ["C", 0.1667, 0.1667, 0.3659], ["C", 0.3333, 0.5, 0.3659], ["C", 0.5, 0.8333, 0.3659], ["C", 0.5, 0.3333, 0.3659], ["C", 0.6667, 0.6667, 0.3659], ["C", 0.8333, 0.0, 0.3659], ["C", 0.6667, 0.1667, 0.3659], ["C", 0.8333, 0.5, 0.3659], ["C", 0.0, 0.8333, 0.3659], ["C", 0.0, 0.3333, 0.3659], ["H", 0.1667, 0.6667, 0.3425], ["H", 0.3333, 0.0, 0.3425], ["H", 0.1667, 0.1667, 0.3425], ["H", 0.3333, 0.5, 0.3425], ["H", 0.5, 0.8333, 0.3425], ["H", 0.5, 0.3333, 0.3425], ["H", 0.6667, 0.6667, 0.3425], ["H", 0.8333, 0.0, 0.3425], ["H", 0.6667, 0.1667, 0.3425], ["H", 0.8333, 0.5, 0.3425], ["H", 0.0, 0.8333, 0.3425], ["H", 0.0, 0.3333, 0.3425], ["Si", 0.9955, 0.497, 0.9988], ["Si", 0.1674, 0.8321, 0.9988], ["Si", 0.0001, 0.9993, 0.0004], ["Si", 0.1633, 0.3309, 0.9997], ["Si", 0.3278, 0.6639, 0.0007], ["Si", 0.3326, 0.1683, 0.9997], ["Si", 0.4989, 0.5053, 0.0016], ["Si", 0.6672, 0.833, 0.0003], ["Si", 0.4981, 0.9987, 0.0004], ["Si", 0.6645, 0.3348, 0.0], ["Si", 0.8304, 0.6647, 0.0004], ["Si", 0.8292, 0.1664, 0.9993], ["C", 0.1624, 0.6643, 0.0134], ["C", 0.3327, 0.0007, 0.0132], ["C", 0.1653, 0.1655, 0.014], ["C", 0.3295, 0.4988, 0.0139], ["C", 0.4986, 0.8315, 0.0135], ["C", 0.4989, 0.3358, 0.0134], ["C", 0.6667, 0.6686, 0.0147], ["C", 0.8329, 0.0012, 0.0131], ["C", 0.664, 0.167, 0.0133], ["C", 0.8314, 0.4993, 0.0137], ["C", 0.9997, 0.8321, 0.0129], ["C", 0.9969, 0.3315, 0.013], ["Si", 0.1654, 0.6659, 0.0548], ["Si", 0.333, 0.0001, 0.0548], ["Si", 0.1663, 0.1663, 0.0551], ["Si", 0.3323, 0.4996, 0.0553], ["Si", 0.4998, 0.8327, 0.0551], ["Si", 0.4999, 0.3337, 0.0551], ["Si", 0.6668, 0.6672, 0.0556], ["Si", 0.8334, 0.0005, 0.0549], ["Si", 0.6663, 0.1669, 0.055], ["Si", 0.8332, 0.4999, 0.055], ["Si", 0.0003, 0.833, 0.0548], ["Si", 0.9992, 0.3328, 0.0547], ["C", 0.1667, 0.5, 0.0688], ["C", 0.3333, 0.8333, 0.0688], ["C", 0.1667, 1.0, 0.0688], ["C", 0.3333, 0.3333, 0.0688], ["C", 0.5, 0.6667, 0.0688], ["C", 0.5, 0.1667, 0.0688], ["C", 0.6667, 0.5, 0.0688], ["C", 0.8333, 0.8333, 0.0688], ["C", 0.6667, 1.0, 0.0688], ["C", 0.8333, 0.3333, 0.0688], ["C", 0.0, 0.6667, 0.0688], ["C", 0.0, 0.1667, 0.0688], ["Si", 0.1667, 0.5, 0.1103], ["Si", 0.3333, 0.8333, 0.1103], ["Si", 0.1667, 1.0, 0.1103], ["Si", 0.3333, 0.3333, 0.1103], ["Si", 0.5, 0.6667, 0.1103], ["Si", 0.5, 0.1667, 0.1103], ["Si", 0.6667, 0.5, 0.1103], ["Si", 0.8333, 0.8333, 0.1103], ["Si", 0.6667, 1.0, 0.1103], ["Si", 0.8333, 0.3333, 0.1103], ["Si", 0.0, 0.6667, 0.1103], ["Si", 0.0, 0.1667, 0.1103], ["C", 0.1667, 0.6667, 0.1241], ["C", 0.3333, 0.0, 0.1241], ["C", 0.1667, 0.1667, 0.1241], ["C", 0.3333, 0.5, 0.1241], ["C", 0.5, 0.8333, 0.1241], ["C", 0.5, 0.3333, 0.1241], ["C", 0.6667, 0.6667, 0.1241], ["C", 0.8333, 0.0, 0.1241], ["C", 0.6667, 0.1667, 0.1241], ["C", 0.8333, 0.5, 0.1241], ["C", 0.0, 0.8333, 0.1241], ["C", 0.0, 0.3333, 0.1241], ["Si", 0.1667, 0.6667, 0.1655], ["Si", 0.3333, 0.0, 0.1655], ["Si", 0.1667, 0.1667, 0.1655], ["Si", 0.3333, 0.5, 0.1655], ["Si", 0.5, 0.8333, 0.1655], ["Si", 0.5, 0.3333, 0.1655], ["Si", 0.6667, 0.6667, 0.1655], ["Si", 0.8333, 0.0, 0.1655], ["Si", 0.6667, 0.1667, 0.1655], ["Si", 0.8333, 0.5, 0.1655], ["Si", 0.0, 0.8333, 0.1655], ["Si", 0.0, 0.3333, 0.1655], ["C", 1.0, 0.5, 0.1792], ["C", 0.1667, 0.8333, 0.1792], ["C", 0.0, 0.0, 0.1792], ["C", 0.1667, 0.3333, 0.1792], ["C", 0.3333, 0.6667, 0.1792], ["C", 0.3333, 0.1667, 0.1792], ["C", 0.5, 0.5, 0.1792], ["C", 0.6667, 0.8333, 0.1792], ["C", 0.5, 1.0, 0.1792], ["C", 0.6667, 0.3333, 0.1792], ["C", 0.8333, 0.6667, 0.1792], ["C", 0.8333, 0.1667, 0.1792], ["Si", 1.0, 0.5, 0.2207], ["Si", 0.1667, 0.8333, 0.2207], ["Si", 0.0, 0.0, 0.2207], ["Si", 0.1667, 0.3333, 0.2207], ["Si", 0.3333, 0.6667, 0.2207], ["Si", 0.3333, 0.1667, 0.2207], ["Si", 0.5, 0.5, 0.2207], ["Si", 0.6667, 0.8333, 0.2207], ["Si", 0.5, 1.0, 0.2207], ["Si", 0.6667, 0.3333, 0.2207], ["Si", 0.8333, 0.6667, 0.2207], ["Si", 0.8333, 0.1667, 0.2207], ["C", 0.1667, 0.6667, 0.2345], ["C", 0.3333, 0.0, 0.2345], ["C", 0.1667, 0.1667, 0.2345], ["C", 0.3333, 0.5, 0.2345], ["C", 0.5, 0.8333, 0.2345], ["C", 0.5, 0.3333, 0.2345], ["C", 0.6667, 0.6667, 0.2345], ["C", 0.8333, 0.0, 0.2345], ["C", 0.6667, 0.1667, 0.2345], ["C", 0.8333, 0.5, 0.2345], ["C", 0.0, 0.8333, 0.2345], ["C", 0.0, 0.3333, 0.2345], ["H", 0.1667, 0.6667, 0.2579], ["H", 0.3333, 0.0, 0.2579], ["H", 0.1667, 0.1667, 0.2579], ["H", 0.3333, 0.5, 0.2579], ["H", 0.5, 0.8333, 0.2579], ["H", 0.5, 0.3333, 0.2579], ["H", 0.6667, 0.6667, 0.2579], ["H", 0.8333, 0.0, 0.2579], ["H", 0.6667, 0.1667, 0.2579], ["H", 0.8333, 0.5, 0.2579], ["H", 0.0, 0.8333, 0.2579], ["H", 0.0, 0.3333, 0.2579], ["O", 0.611, 0.6142, 0.8026], ["O", 0.6699, 0.9402, 0.6956], ["O", 0.2289, 0.9191, 0.7531], ["Hf", 0.5148, 0.744, 0.7228], ["Ga", 0.2965, 0.0081, 0.8273], ["Hf", 0.8457, 0.3411, 0.9332], ["O", 0.0043, 0.6977, 0.7118], ["O", 0.8264, 0.1476, 0.7376], ["Ga", 0.5017, 0.8925, 0.7877], ["O", 0.9879, 0.4783, 0.6367], ["O", 0.8484, 0.8853, 0.84], ["O", 0.9981, 0.1665, 0.8532], ["Ga", 0.9868, 0.8596, 0.7106], ["Ga", 0.8109, 0.0279, 0.8307], ["O", 0.8884, 0.6314, 0.8537], ["O", 0.3196, 0.6626, 0.9644], ["O", 0.1637, 0.9927, 0.6952], ["Hf", 0.1396, 0.2491, 0.8194], ["O", 0.1497, 0.961, 0.8558], ["O", 0.3314, 0.179, 0.9639], ["O", 0.9875, 0.9732, 0.7445], ["O", 0.9672, 0.2977, 0.9095], ["O", 0.4931, 0.5181, 0.6363], ["O", 0.6791, 0.8398, 0.9636], ["Ga", 0.8592, 0.3236, 0.6591], ["O", 0.697, 0.7617, 0.7452], ["O", 0.4688, 0.2799, 0.9077], ["Ga", 0.7569, 0.5735, 0.8813], ["Ga", 0.6294, 0.0756, 0.7135], ["Ga", 0.342, 0.048, 0.7199], ["O", 0.6785, 0.3343, 0.6363], ["O", 0.0135, 0.0199, 0.638], ["O", 0.5431, 0.161, 0.7372], ["Hf", 0.6616, 0.9864, 0.9344], ["O", 0.1616, 0.3215, 0.964], ["O", 0.8055, 0.1593, 0.9628], ["Ga", 0.427, 0.624, 0.9383], ["Hf", 0.1904, 0.1546, 0.6674], ["Ga", 0.5756, 0.2864, 0.6704], ["O", 0.5642, 0.3046, 0.8052], ["O", 0.577, 0.4802, 0.8625], ["O", 0.0058, 0.0003, 0.9636], ["Ga", 0.4915, 0.1279, 0.8935], ["Hf", 0.4949, 0.4333, 0.8203], ["Ga", 0.1721, 0.173, 0.9472], ["O", 0.998, 0.821, 0.9105], ["O", 0.092, 0.3563, 0.7456], ["O", 0.6993, 0.2275, 0.6852], ["O", 0.9769, 0.4781, 0.9634], ["O", 0.6929, 0.6472, 0.9131], ["O", 0.0959, 0.4014, 0.8029], ["O", 0.5024, 0.6444, 0.6849], ["O", 0.3054, 0.6709, 0.734], ["Hf", 0.4499, 0.3808, 0.7213], ["Hf", 0.6831, 0.6481, 0.6638], ["O", 0.5758, 0.9245, 0.749], ["O", 0.9913, 0.1262, 0.686], ["Ga", 0.9433, 0.2989, 0.7769], ["O", 0.692, 0.8328, 0.6377], ["O", 0.8345, 0.8212, 0.6859], ["O", 0.3244, 0.967, 0.9093], ["O", 0.3235, 0.395, 0.7947], ["Hf", 0.8549, 0.8205, 0.9351], ["Hf", 0.5951, 0.447, 0.9355], ["O", 0.3038, 0.3349, 0.8497], ["Ga", 0.1757, 0.7567, 0.7777], ["Hf", 0.3323, 0.84, 0.6603], ["Hf", 0.3152, 0.5165, 0.6622], ["Ga", 0.6306, 0.2932, 0.7668], ["O", 0.3294, 0.17, 0.6358], ["O", 0.826, 0.9823, 0.9126], ["O", 0.0737, 0.5745, 0.7621], ["O", 0.6172, 0.466, 0.6883], ["O", 0.35, 0.684, 0.6337], ["Hf", 0.7984, 0.9709, 0.7607], ["Hf", 0.9634, 0.7992, 0.8287], ["O", 0.4698, 0.8057, 0.9213], ["O", 0.2346, 0.6379, 0.6811], ["O", 0.8347, 0.1561, 0.6385], ["O", 0.4996, 0.9878, 0.9641], ["O", 0.2783, 0.3549, 0.6913], ["Ga", 0.9789, 0.1508, 0.8927], ["O", 0.4278, 0.533, 0.7425], ["O", 0.1793, 0.8318, 0.9632], ["O", 0.9026, 0.7364, 0.7867], ["O", 0.4151, 0.9459, 0.6988], ["O", 0.3351, 0.7185, 0.7904], ["O", 0.6505, 0.1443, 0.913], ["O", 0.3109, 0.1981, 0.7428], ["O", 0.4048, 0.2043, 0.6901], ["Ga", 0.1587, 0.9671, 0.895], ["O", 0.5062, 0.5274, 0.9655], ["O", 0.1919, 0.0924, 0.804], ["O", 0.8174, 0.6466, 0.6352], ["O", 0.1785, 0.8363, 0.6368], ["O", 0.817, 0.6628, 0.9647], ["Ga", 0.3336, 0.8567, 0.9416], ["O", 0.4917, 0.9866, 0.6359], ["Hf", 0.2611, 0.5219, 0.7703], ["Ga", 0.7225, 0.6366, 0.7706], ["Ga", 0.6142, 0.1734, 0.8244], ["O", 0.4005, 0.4741, 0.9159], ["O", 0.9449, 0.1236, 0.7923], ["Ga", 0.9901, 0.2451, 0.7137], ["O", 0.1622, 0.8223, 0.8133], ["O", 0.1845, 0.3381, 0.6367], ["O", 0.6633, 0.3418, 0.9636], ["O", 0.6808, 0.9247, 0.7987], ["O", 0.7676, 0.4536, 0.9109], ["O", 0.7215, 0.1211, 0.8454], ["O", 0.1438, 0.1366, 0.9075], ["Ga", 0.8194, 0.9829, 0.6658], ["Ga", 0.1649, 0.0473, 0.7645], ["O", 0.4572, 0.0219, 0.8039], ["Hf", 0.096, 0.5844, 0.7165], ["Ga", 0.401, 0.3766, 0.8836], ["O", 0.9805, 0.392, 0.6941], ["O", 0.4599, 0.132, 0.854], ["O", 0.7663, 0.2693, 0.7868], ["O", 0.6373, 0.4561, 0.7508]]}, "definitions": "The barrier for holes is the channel's valence edge less the insulator's, and that for electrons is the insulator's conduction edge less the channel's. By our own rule, the glass's valence edge passes over one filled level for every 20 anions, which in oxides usually puts it 0.2 to 0.7 eV under the highest, and with nitrogen can put it further. Its conduction edge passes over up to as many empty levels that are spread over fewer than ten atoms.", "run_times": ["r²SCAN and HSE06 on the channel's crystal (8 atoms): 8 s on 16 vCPUs (Intel Xeon).", "melt, quench and vibrations of the glass with PET-MAD, 6 runs (108 atoms): 5,828 to 6,264 s each on 4 vCPUs (AMD EPYC).", "r²SCAN relaxation of the glass in the DFT code, 6 runs (108 atoms): 236 to 1,474 s each on 16 vCPUs (AMD EPYC, Intel Xeon).", "levels of the glass in the DFT code, once with HSE06 and twice with dielectric-dependent PBE0, 6 runs (108 atoms): 441 to 980 s each on 16 vCPUs (AMD EPYC, Intel Xeon).", "melt and quench of the insulator on the channel with PET-MAD, 10 runs (288 atoms): 578 to 1,824 s each on 16 vCPUs (AMD EPYC, Intel Xeon).", "r²SCAN relaxation of the stack in the DFT code, 10 runs (384 atoms): 225 to 684 s each on 16 vCPUs (Intel Xeon)."]}